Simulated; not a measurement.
{"material": "amorphous DyTaO₄ on 4H-SiC", "family": "amorphous insulators on GaN and silicon carbide", "design": {"channel": "4H-SiC", "host": "Dy", "guest": "Ta", "share": 0.5, "nitrogen": 0}, "what": "one periodic stack of amorphous DyTaO₄ and 4H-SiC(0001), with two interfaces", "formula": "Dy15Ta15C120H24O72Si120", "method": "Quenched from the melt with the learned potential PET-MAD, and partly relaxed in r²SCAN (our DFT code) with the channel's inner planes held. The barriers use this stack's line-up, HSE06 edges for the channel, and dielectric-dependent PBE0 edges for the vibrating glass. The channel is two mirrored halves, whose backs are capped with hydrogen and face each other across a gap.", "check_against_measurements": {"summary": "Barriers for holes were compared with 18 photoemission values from three groups, mostly of simple oxides on GaN. A change of insulator within one group's values was 0.63 eV off, against 1.03 eV for predicting no change, but among the metal oxides alone it was hardly better than predicting no change. Barriers for electrons failed the same check (1.6 eV off, no better than no change), and oxynitrides, the interface's own dipole and the other properties are unchecked.", "properties": {"barrier for holes": {"bar": "missed, with an error in a change of 0.63 eV, where 0.5 was allowed and predicting no change gives 1.03", "least_change_taken_as_resolved": "0.65 eV"}}, "failed": {"barrier for electrons": "an error in a change of 1.63 eV, against a bar of 0.50 and 1.60 for predicting no change"}}, "known_limit": "Against 12 measured cases on GaN and SiC, ten of this method's conduction edges were within about 0.8 eV, as often high as low. MgO's was about 3 eV too low, and that of an oxide of Al and Ti 1.5 eV too high. So a change in the barrier for electrons between insulators was no better than predicting none. Where our DFT code holds a lanthanide's 4f shell in the core, it uses pslibrary's PAW files with an added f projector. That projector was set by agreement with VASP, so a repeat in VASP isn't wholly independent.", "caveats": ["The learned potential treated Dy as Y. DFT has Dy with its 4f shell in the core, so the edges leave out any 4f levels.", "By our own rule, a cell is partly crystallised if its cations' strongest Bragg peak is over half a perfect crystal's. Glassy ones have 0.15 to 0.4 of it, and some lie between.", "The hybrid's gaps of these glasses can miss those of real films by about 2 eV either way. Silica's is 9.9 eV against a measured 8.9 (Afanas'ev and Stesmans, 2000), and MgO's barriers on GaN are 2.3 eV for holes and 0.1 for electrons, against a measured 1.2 and 2.8 (Supardan and colleagues, 2019)."], "quench_ps": 13.8, "partly_crystallised": false, "strongest_bragg_peak_of_the_cations": 0.264, "barriers_ev": {"electrons": 0.424, "holes": 2.275}, "r2scan_gap_at_one_k_point_ev": 2.135, "largest_force_left_ev_angstrom": 0.077, "structure_from_learned_potential": {"lattice_angstrom": [[9.228, 5.328, 0.0], [-9.228, 5.328, 0.0], [0.0, 0.0, 44.25]], "sites_fractional": [["Si", 0.001, 0.5023, 0.6195], ["Si", 0.1677, 0.835, 0.6195], ["Si", 0.9997, 0.9994, 0.6184], ["Si", 0.1672, 0.3368, 0.6192], ["Si", 0.335, 0.6682, 0.6192], ["Si", 0.3339, 0.1687, 0.6196], ["Si", 0.5016, 0.5012, 0.6197], ["Si", 0.6642, 0.8336, 0.6213], ["Si", 0.5003, 0.999, 0.6205], ["Si", 0.6637, 0.3335, 0.6208], ["Si", 0.8378, 0.6693, 0.62], ["Si", 0.8323, 0.1649, 0.6201], ["C", 0.1682, 0.6676, 0.6051], ["C", 0.3353, 0.0025, 0.6059], ["C", 0.1664, 0.1683, 0.6058], ["C", 0.3351, 0.5013, 0.6052], ["C", 0.5006, 0.8342, 0.6052], ["C", 0.4998, 0.3348, 0.6051], ["C", 0.6682, 0.6685, 0.6063], ["C", 0.8317, 0.9981, 0.6058], ["C", 0.6659, 0.1674, 0.6063], ["C", 0.8325, 0.4996, 0.606], ["C", 0.0014, 0.8348, 0.6046], ["C", 0.9994, 0.3337, 0.6054], ["Si", 0.167, 0.6668, 0.5626], ["Si", 0.334, 0.0005, 0.5629], ["Si", 0.1667, 0.167, 0.5626], ["Si", 0.3337, 0.5003, 0.5625], ["Si", 0.5002, 0.8335, 0.5627], ["Si", 0.5002, 0.3337, 0.5626], ["Si", 0.6669, 0.6672, 0.5631], ["Si", 0.8325, 0.9991, 0.5628], ["Si", 0.6663, 0.1669, 0.5631], ["Si", 0.8328, 0.4996, 0.563], ["Si", 1.0, 0.8334, 0.5624], ["Si", 0.9997, 0.3334, 0.5627], ["C", 0.1667, 0.5, 0.5483], ["C", 0.3333, 0.8333, 0.5483], ["C", 0.1667, 1.0, 0.5483], ["C", 0.3333, 0.3333, 0.5483], ["C", 0.5, 0.6667, 0.5483], ["C", 0.5, 0.1667, 0.5483], ["C", 0.6667, 0.5, 0.5483], ["C", 0.8333, 0.8333, 0.5483], ["C", 0.6667, 1.0, 0.5483], ["C", 0.8333, 0.3333, 0.5483], ["C", 0.0, 0.6667, 0.5483], ["C", 0.0, 0.1667, 0.5483], ["Si", 0.1667, 0.5, 0.5055], ["Si", 0.3333, 0.8333, 0.5055], ["Si", 0.1667, 1.0, 0.5055], ["Si", 0.3333, 0.3333, 0.5055], ["Si", 0.5, 0.6667, 0.5055], ["Si", 0.5, 0.1667, 0.5055], ["Si", 0.6667, 0.5, 0.5055], ["Si", 0.8333, 0.8333, 0.5055], ["Si", 0.6667, 1.0, 0.5055], ["Si", 0.8333, 0.3333, 0.5055], ["Si", 0.0, 0.6667, 0.5055], ["Si", 0.0, 0.1667, 0.5055], ["C", 0.1667, 0.6667, 0.4912], ["C", 0.3333, 0.0, 0.4912], ["C", 0.1667, 0.1667, 0.4912], ["C", 0.3333, 0.5, 0.4912], ["C", 0.5, 0.8333, 0.4912], ["C", 0.5, 0.3333, 0.4912], ["C", 0.6667, 0.6667, 0.4912], ["C", 0.8333, 0.0, 0.4912], ["C", 0.6667, 0.1667, 0.4912], ["C", 0.8333, 0.5, 0.4912], ["C", 0.0, 0.8333, 0.4912], ["C", 0.0, 0.3333, 0.4912], ["Si", 0.1667, 0.6667, 0.4486], ["Si", 0.3333, 0.0, 0.4486], ["Si", 0.1667, 0.1667, 0.4486], ["Si", 0.3333, 0.5, 0.4486], ["Si", 0.5, 0.8333, 0.4486], ["Si", 0.5, 0.3333, 0.4486], ["Si", 0.6667, 0.6667, 0.4486], ["Si", 0.8333, 0.0, 0.4486], ["Si", 0.6667, 0.1667, 0.4486], ["Si", 0.8333, 0.5, 0.4486], ["Si", 0.0, 0.8333, 0.4486], ["Si", 0.0, 0.3333, 0.4486], ["C", 1.0, 0.5, 0.4345], ["C", 0.1667, 0.8333, 0.4345], ["C", 0.0, 0.0, 0.4345], ["C", 0.1667, 0.3333, 0.4345], ["C", 0.3333, 0.6667, 0.4345], ["C", 0.3333, 0.1667, 0.4345], ["C", 0.5, 0.5, 0.4345], ["C", 0.6667, 0.8333, 0.4345], ["C", 0.5, 1.0, 0.4345], ["C", 0.6667, 0.3333, 0.4345], ["C", 0.8333, 0.6667, 0.4345], ["C", 0.8333, 0.1667, 0.4345], ["Si", 1.0, 0.5, 0.3917], ["Si", 0.1667, 0.8333, 0.3917], ["Si", 0.0, 0.0, 0.3917], ["Si", 0.1667, 0.3333, 0.3917], ["Si", 0.3333, 0.6667, 0.3917], ["Si", 0.3333, 0.1667, 0.3917], ["Si", 0.5, 0.5, 0.3917], ["Si", 0.6667, 0.8333, 0.3917], ["Si", 0.5, 1.0, 0.3917], ["Si", 0.6667, 0.3333, 0.3917], ["Si", 0.8333, 0.6667, 0.3917], ["Si", 0.8333, 0.1667, 0.3917], ["C", 0.1667, 0.6667, 0.3774], ["C", 0.3333, 0.0, 0.3774], ["C", 0.1667, 0.1667, 0.3774], ["C", 0.3333, 0.5, 0.3774], ["C", 0.5, 0.8333, 0.3774], ["C", 0.5, 0.3333, 0.3774], ["C", 0.6667, 0.6667, 0.3774], ["C", 0.8333, 0.0, 0.3774], ["C", 0.6667, 0.1667, 0.3774], ["C", 0.8333, 0.5, 0.3774], ["C", 0.0, 0.8333, 0.3774], ["C", 0.0, 0.3333, 0.3774], ["H", 0.1667, 0.6667, 0.3533], ["H", 0.3333, 0.0, 0.3533], ["H", 0.1667, 0.1667, 0.3533], ["H", 0.3333, 0.5, 0.3533], ["H", 0.5, 0.8333, 0.3533], ["H", 0.5, 0.3333, 0.3533], ["H", 0.6667, 0.6667, 0.3533], ["H", 0.8333, 0.0, 0.3533], ["H", 0.6667, 0.1667, 0.3533], ["H", 0.8333, 0.5, 0.3533], ["H", 0.0, 0.8333, 0.3533], ["H", 0.0, 0.3333, 0.3533], ["Si", 0.9992, 0.5049, 0.9992], ["Si", 0.1696, 0.8362, 0.9984], ["Si", 0.0043, 0.0035, 0.0007], ["Si", 0.1681, 0.3413, 0.0018], ["Si", 0.3382, 0.6717, 0.9981], ["Si", 0.3401, 0.1756, 0.0003], ["Si", 0.5032, 0.5028, 0.0011], ["Si", 0.6713, 0.8376, 0.0006], ["Si", 0.5013, 0.0045, 0.9981], ["Si", 0.6715, 0.3358, 0.9996], ["Si", 0.8324, 0.6682, 0.0014], ["Si", 0.8389, 0.1698, 0.9999], ["C", 0.1697, 0.6693, 0.0128], ["C", 0.3347, 0.0044, 0.0133], ["C", 0.1702, 0.1723, 0.0141], ["C", 0.3368, 0.5052, 0.014], ["C", 0.5019, 0.8376, 0.0133], ["C", 0.5058, 0.3379, 0.0145], ["C", 0.6671, 0.6692, 0.0151], ["C", 0.8385, 0.0041, 0.0145], ["C", 0.6702, 0.1683, 0.0134], ["C", 0.8346, 0.5023, 0.0148], ["C", 0.0026, 0.8361, 0.0135], ["C", 0.0003, 0.3386, 0.0144], ["Si", 0.1674, 0.6672, 0.0562], ["Si", 0.3336, 0.0005, 0.0563], ["Si", 0.1672, 0.1674, 0.057], ["Si", 0.334, 0.5015, 0.057], ["Si", 0.4998, 0.8341, 0.0563], ["Si", 0.5013, 0.334, 0.0571], ["Si", 0.6665, 0.6668, 0.0573], ["Si", 0.8341, 0.0008, 0.0571], ["Si", 0.6672, 0.1667, 0.0564], ["Si", 0.8335, 0.5, 0.0571], ["Si", 0.0007, 0.8339, 0.0567], ["Si", 0.9995, 0.3344, 0.057], ["C", 0.1667, 0.5, 0.071], ["C", 0.3333, 0.8333, 0.071], ["C", 0.1667, 1.0, 0.071], ["C", 0.3333, 0.3333, 0.071], ["C", 0.5, 0.6667, 0.071], ["C", 0.5, 0.1667, 0.071], ["C", 0.6667, 0.5, 0.071], ["C", 0.8333, 0.8333, 0.071], ["C", 0.6667, 1.0, 0.071], ["C", 0.8333, 0.3333, 0.071], ["C", 0.0, 0.6667, 0.071], ["C", 0.0, 0.1667, 0.071], ["Si", 0.1667, 0.5, 0.1138], ["Si", 0.3333, 0.8333, 0.1138], ["Si", 0.1667, 1.0, 0.1138], ["Si", 0.3333, 0.3333, 0.1138], ["Si", 0.5, 0.6667, 0.1138], ["Si", 0.5, 0.1667, 0.1138], ["Si", 0.6667, 0.5, 0.1138], ["Si", 0.8333, 0.8333, 0.1138], ["Si", 0.6667, 1.0, 0.1138], ["Si", 0.8333, 0.3333, 0.1138], ["Si", 0.0, 0.6667, 0.1138], ["Si", 0.0, 0.1667, 0.1138], ["C", 0.1667, 0.6667, 0.1281], ["C", 0.3333, 0.0, 0.1281], ["C", 0.1667, 0.1667, 0.1281], ["C", 0.3333, 0.5, 0.1281], ["C", 0.5, 0.8333, 0.1281], ["C", 0.5, 0.3333, 0.1281], ["C", 0.6667, 0.6667, 0.1281], ["C", 0.8333, 0.0, 0.1281], ["C", 0.6667, 0.1667, 0.1281], ["C", 0.8333, 0.5, 0.1281], ["C", 0.0, 0.8333, 0.1281], ["C", 0.0, 0.3333, 0.1281], ["Si", 0.1667, 0.6667, 0.1707], ["Si", 0.3333, 0.0, 0.1707], ["Si", 0.1667, 0.1667, 0.1707], ["Si", 0.3333, 0.5, 0.1707], ["Si", 0.5, 0.8333, 0.1707], ["Si", 0.5, 0.3333, 0.1707], ["Si", 0.6667, 0.6667, 0.1707], ["Si", 0.8333, 0.0, 0.1707], ["Si", 0.6667, 0.1667, 0.1707], ["Si", 0.8333, 0.5, 0.1707], ["Si", 0.0, 0.8333, 0.1707], ["Si", 0.0, 0.3333, 0.1707], ["C", 1.0, 0.5, 0.1848], ["C", 0.1667, 0.8333, 0.1848], ["C", 0.0, 0.0, 0.1848], ["C", 0.1667, 0.3333, 0.1848], ["C", 0.3333, 0.6667, 0.1848], ["C", 0.3333, 0.1667, 0.1848], ["C", 0.5, 0.5, 0.1848], ["C", 0.6667, 0.8333, 0.1848], ["C", 0.5, 1.0, 0.1848], ["C", 0.6667, 0.3333, 0.1848], ["C", 0.8333, 0.6667, 0.1848], ["C", 0.8333, 0.1667, 0.1848], ["Si", 1.0, 0.5, 0.2276], ["Si", 0.1667, 0.8333, 0.2276], ["Si", 0.0, 0.0, 0.2276], ["Si", 0.1667, 0.3333, 0.2276], ["Si", 0.3333, 0.6667, 0.2276], ["Si", 0.3333, 0.1667, 0.2276], ["Si", 0.5, 0.5, 0.2276], ["Si", 0.6667, 0.8333, 0.2276], ["Si", 0.5, 1.0, 0.2276], ["Si", 0.6667, 0.3333, 0.2276], ["Si", 0.8333, 0.6667, 0.2276], ["Si", 0.8333, 0.1667, 0.2276], ["C", 0.1667, 0.6667, 0.2419], ["C", 0.3333, 0.0, 0.2419], ["C", 0.1667, 0.1667, 0.2419], ["C", 0.3333, 0.5, 0.2419], ["C", 0.5, 0.8333, 0.2419], ["C", 0.5, 0.3333, 0.2419], ["C", 0.6667, 0.6667, 0.2419], ["C", 0.8333, 0.0, 0.2419], ["C", 0.6667, 0.1667, 0.2419], ["C", 0.8333, 0.5, 0.2419], ["C", 0.0, 0.8333, 0.2419], ["C", 0.0, 0.3333, 0.2419], ["H", 0.1667, 0.6667, 0.266], ["H", 0.3333, 0.0, 0.266], ["H", 0.1667, 0.1667, 0.266], ["H", 0.3333, 0.5, 0.266], ["H", 0.5, 0.8333, 0.266], ["H", 0.5, 0.3333, 0.266], ["H", 0.6667, 0.6667, 0.266], ["H", 0.8333, 0.0, 0.266], ["H", 0.6667, 0.1667, 0.266], ["H", 0.8333, 0.5, 0.266], ["H", 0.0, 0.8333, 0.266], ["H", 0.0, 0.3333, 0.266], ["Ta", 0.4946, 0.8536, 0.6891], ["O", 0.0048, 0.507, 0.6565], ["O", 0.6398, 0.3283, 0.6578], ["O", 0.1633, 0.8317, 0.6554], ["O", 0.8221, 0.6548, 0.9649], ["O", 0.0959, 0.7173, 0.8203], ["O", 0.8072, 0.7689, 0.7853], ["Ta", 0.393, 0.2473, 0.8066], ["O", 0.2667, 0.1234, 0.8339], ["O", 0.2789, 0.2492, 0.7721], ["O", 0.2901, 0.8578, 0.8995], ["O", 0.4696, 0.223, 0.9073], ["Ta", 0.6726, 0.2162, 0.8], ["O", 0.6376, 0.4737, 0.7762], ["Dy", 0.3033, 0.4928, 0.86], ["O", 0.9416, 0.614, 0.7724], ["Dy", 0.0201, 0.0614, 0.8591], ["O", 0.1031, 0.3947, 0.7688], ["O", 0.6806, 0.8357, 0.9645], ["O", 0.8887, 0.6769, 0.7192], ["Dy", 0.2547, 0.0084, 0.9268], ["O", 0.5999, 0.9047, 0.9078], ["O", 0.2187, 0.2266, 0.9202], ["Ta", 0.602, 0.9416, 0.866], ["O", 0.1535, 0.3466, 0.9646], ["O", 0.1196, 0.979, 0.8888], ["Ta", 0.8271, 0.525, 0.9354], ["O", 0.1422, 0.5081, 0.8891], ["O", 0.3483, 0.3544, 0.7048], ["Ta", 0.7926, 0.5007, 0.7399], ["O", 0.5022, 0.0164, 0.9615], ["Ta", 0.3242, 0.5008, 0.6859], ["O", 0.6504, 0.139, 0.8763], ["Ta", 0.4108, 0.7688, 0.8099], ["O", 0.8346, 0.161, 0.6565], ["O", 0.0541, 0.1913, 0.7142], ["Ta", 0.1109, 0.2384, 0.7568], ["O", 0.4706, 0.1607, 0.7128], ["Dy", 0.339, 0.979, 0.7433], ["O", 0.953, 0.0849, 0.7728], ["Ta", 0.6388, 0.5995, 0.8049], ["O", 0.9309, 0.1547, 0.9054], ["O", 0.4889, 0.6692, 0.7047], ["O", 0.2524, 0.5885, 0.8188], ["Dy", 0.9421, 0.3197, 0.8728], ["O", 0.6096, 0.9553, 0.7217], ["O", 0.3632, 0.8291, 0.7757], ["O", 0.3549, 0.1993, 0.9633], ["O", 0.3449, 0.6703, 0.9605], ["O", 0.0061, 0.8926, 0.8311], ["Dy", 0.7022, 0.6767, 0.689], ["O", 0.5616, 0.2693, 0.8296], ["O", 0.1553, 0.9395, 0.7737], ["Ta", 0.4854, 0.2962, 0.6867], ["O", 0.8579, 0.17, 0.9624], ["O", 0.5551, 0.7293, 0.7925], ["O", 0.4367, 0.4393, 0.8203], ["O", 0.7184, 0.5748, 0.8392], ["Dy", 0.1725, 0.66, 0.9258], ["Dy", 0.2094, 0.892, 0.8559], ["Dy", 0.6555, 0.3665, 0.8724], ["O", 0.1432, 0.9569, 0.7125], ["O", 0.1767, 0.5041, 0.7064], ["O", 0.849, 0.6768, 0.6567], ["O", 0.8095, 0.3652, 0.9079], ["O", 0.6817, 0.3383, 0.9624], ["O", 0.5024, 0.9819, 0.6575], ["Dy", 0.0208, 0.4974, 0.7997], ["O", 0.6308, 0.4623, 0.713], ["Dy", 0.7252, 0.919, 0.7614], ["Dy", 0.6726, 0.1361, 0.9291], ["O", 0.8362, 0.3416, 0.8301], ["O", 0.1737, 0.355, 0.6565], ["Ta", 0.0062, 0.8012, 0.7951], ["O", 0.7843, 0.9927, 0.8532], ["O", 0.4971, 0.4985, 0.9635], ["O", 0.6507, 0.8277, 0.6587], ["O", 0.4109, 0.4891, 0.9049], ["Dy", 0.534, 0.7022, 0.9324], ["Dy", 0.9665, 0.3263, 0.6864], ["O", 0.4795, 0.1544, 0.7807], ["O", 0.4366, 0.9255, 0.8375], ["Ta", 0.0429, 0.1816, 0.9398], ["O", 0.4994, 0.4992, 0.6576], ["O", 0.3189, 0.8173, 0.7074], ["O", 0.1724, 0.8357, 0.9616], ["O", 0.6717, 0.0445, 0.795], ["O", 0.3405, 0.1808, 0.6567], ["O", 0.0163, 0.0192, 0.9625], ["O", 0.8846, 0.4302, 0.7162], ["O", 0.4953, 0.7334, 0.8535], ["Ta", 0.4368, 0.3568, 0.9294], ["Ta", 0.0166, 0.0071, 0.6979], ["O", 0.7908, 0.3349, 0.77], ["O", 0.1039, 0.29, 0.8493], ["O", 0.9716, 0.6562, 0.9114], ["O", 0.8374, 0.8948, 0.7156], ["O", 0.9867, 0.5129, 0.9618], ["Dy", 0.0773, 0.6871, 0.6909], ["O", 0.6502, 0.4957, 0.9148], ["O", 0.3455, 0.6653, 0.6567], ["O", 0.0037, 0.0013, 0.6562]]}, "structure_after_r2scan": {"lattice_angstrom": [[9.228, 5.328, 0.0], [-9.228, 5.328, 0.0], [0.0, 0.0, 44.25]], "sites_fractional": [["Si", 0.998, 0.4986, 0.6197], ["Si", 0.1657, 0.8323, 0.6191], ["Si", 0.9977, 0.9969, 0.6182], ["Si", 0.1651, 0.3341, 0.6188], ["Si", 0.3328, 0.6651, 0.619], ["Si", 0.3312, 0.1651, 0.6191], ["Si", 0.4989, 0.4976, 0.6194], ["Si", 0.6624, 0.8303, 0.6209], ["Si", 0.4988, 0.996, 0.6201], ["Si", 0.6606, 0.33, 0.6206], ["Si", 0.8358, 0.6672, 0.6197], ["Si", 0.8301, 0.162, 0.6196], ["C", 0.1658, 0.6645, 0.6053], ["C", 0.3337, 0.9995, 0.6057], ["C", 0.1644, 0.1659, 0.6056], ["C", 0.3332, 0.4989, 0.6051], ["C", 0.4986, 0.8312, 0.6052], ["C", 0.4975, 0.3319, 0.605], ["C", 0.666, 0.6655, 0.6062], ["C", 0.8299, 0.9955, 0.6056], ["C", 0.6641, 0.165, 0.6062], ["C", 0.8302, 0.4969, 0.6062], ["C", 0.9999, 0.8329, 0.6045], ["C", 0.9976, 0.3314, 0.6053], ["Si", 0.1666, 0.6661, 0.5626], ["Si", 0.3338, 1.0, 0.5628], ["Si", 0.1662, 0.1666, 0.5625], ["Si", 0.3334, 0.4999, 0.5624], ["Si", 0.4999, 0.833, 0.5626], ["Si", 0.4998, 0.3332, 0.5625], ["Si", 0.6665, 0.6666, 0.563], ["Si", 0.8322, 0.9986, 0.5627], ["Si", 0.666, 0.1665, 0.563], ["Si", 0.8324, 0.499, 0.563], ["Si", 0.9998, 0.8331, 0.5623], ["Si", 0.9995, 0.3331, 0.5626], ["C", 0.1667, 0.5, 0.5483], ["C", 0.3333, 0.8333, 0.5483], ["C", 0.1667, 1.0, 0.5483], ["C", 0.3333, 0.3333, 0.5483], ["C", 0.5, 0.6667, 0.5483], ["C", 0.5, 0.1667, 0.5483], ["C", 0.6667, 0.5, 0.5483], ["C", 0.8333, 0.8333, 0.5483], ["C", 0.6667, 1.0, 0.5483], ["C", 0.8333, 0.3333, 0.5483], ["C", 0.0, 0.6667, 0.5483], ["C", 0.0, 0.1667, 0.5483], ["Si", 0.1667, 0.5, 0.5055], ["Si", 0.3333, 0.8333, 0.5055], ["Si", 0.1667, 1.0, 0.5055], ["Si", 0.3333, 0.3333, 0.5055], ["Si", 0.5, 0.6667, 0.5055], ["Si", 0.5, 0.1667, 0.5055], ["Si", 0.6667, 0.5, 0.5055], ["Si", 0.8333, 0.8333, 0.5055], ["Si", 0.6667, 1.0, 0.5055], ["Si", 0.8333, 0.3333, 0.5055], ["Si", 0.0, 0.6667, 0.5055], ["Si", 0.0, 0.1667, 0.5055], ["C", 0.1667, 0.6667, 0.4912], ["C", 0.3333, 0.0, 0.4912], ["C", 0.1667, 0.1667, 0.4912], ["C", 0.3333, 0.5, 0.4912], ["C", 0.5, 0.8333, 0.4912], ["C", 0.5, 0.3333, 0.4912], ["C", 0.6667, 0.6667, 0.4912], ["C", 0.8333, 0.0, 0.4912], ["C", 0.6667, 0.1667, 0.4912], ["C", 0.8333, 0.5, 0.4912], ["C", 0.0, 0.8333, 0.4912], ["C", 0.0, 0.3333, 0.4912], ["Si", 0.1667, 0.6667, 0.4486], ["Si", 0.3333, 0.0, 0.4486], ["Si", 0.1667, 0.1667, 0.4486], ["Si", 0.3333, 0.5, 0.4486], ["Si", 0.5, 0.8333, 0.4486], ["Si", 0.5, 0.3333, 0.4486], ["Si", 0.6667, 0.6667, 0.4486], ["Si", 0.8333, 0.0, 0.4486], ["Si", 0.6667, 0.1667, 0.4486], ["Si", 0.8333, 0.5, 0.4486], ["Si", 0.0, 0.8333, 0.4486], ["Si", 0.0, 0.3333, 0.4486], ["C", 1.0, 0.5, 0.4345], ["C", 0.1667, 0.8333, 0.4345], ["C", 0.0, 0.0, 0.4345], ["C", 0.1667, 0.3333, 0.4345], ["C", 0.3333, 0.6667, 0.4345], ["C", 0.3333, 0.1667, 0.4345], ["C", 0.5, 0.5, 0.4345], ["C", 0.6667, 0.8333, 0.4345], ["C", 0.5, 1.0, 0.4345], ["C", 0.6667, 0.3333, 0.4345], ["C", 0.8333, 0.6667, 0.4345], ["C", 0.8333, 0.1667, 0.4345], ["Si", 1.0, 0.5, 0.3917], ["Si", 0.1667, 0.8333, 0.3917], ["Si", 0.0, 0.0, 0.3917], ["Si", 0.1667, 0.3333, 0.3917], ["Si", 0.3333, 0.6667, 0.3917], ["Si", 0.3333, 0.1667, 0.3917], ["Si", 0.5, 0.5, 0.3917], ["Si", 0.6667, 0.8333, 0.3917], ["Si", 0.5, 1.0, 0.3917], ["Si", 0.6667, 0.3333, 0.3917], ["Si", 0.8333, 0.6667, 0.3917], ["Si", 0.8333, 0.1667, 0.3917], ["C", 0.1667, 0.6667, 0.3774], ["C", 0.3333, 0.0, 0.3774], ["C", 0.1667, 0.1667, 0.3774], ["C", 0.3333, 0.5, 0.3774], ["C", 0.5, 0.8333, 0.3774], ["C", 0.5, 0.3333, 0.3774], ["C", 0.6667, 0.6667, 0.3774], ["C", 0.8333, 0.0, 0.3774], ["C", 0.6667, 0.1667, 0.3774], ["C", 0.8333, 0.5, 0.3774], ["C", 0.0, 0.8333, 0.3774], ["C", 0.0, 0.3333, 0.3774], ["H", 0.1667, 0.6667, 0.3533], ["H", 0.3333, 0.0, 0.3533], ["H", 0.1667, 0.1667, 0.3533], ["H", 0.3333, 0.5, 0.3533], ["H", 0.5, 0.8333, 0.3533], ["H", 0.5, 0.3333, 0.3533], ["H", 0.6667, 0.6667, 0.3533], ["H", 0.8333, 0.0, 0.3533], ["H", 0.6667, 0.1667, 0.3533], ["H", 0.8333, 0.5, 0.3533], ["H", 0.0, 0.8333, 0.3533], ["H", 0.0, 0.3333, 0.3533], ["Si", 0.997, 0.5017, 0.9992], ["Si", 0.1676, 0.833, 0.998], ["Si", 0.002, 0.9999, 0.0008], ["Si", 0.166, 0.3379, 0.0015], ["Si", 0.3362, 0.6686, 0.9983], ["Si", 0.3375, 0.172, 0.9999], ["Si", 0.5009, 0.4991, 0.0009], ["Si", 0.6694, 0.8351, 0.0004], ["Si", 0.4996, 0.0014, 0.9981], ["Si", 0.6695, 0.3323, 0.9997], ["Si", 0.8302, 0.6648, 0.0007], ["Si", 0.837, 0.1669, 0.0004], ["C", 0.1679, 0.6666, 0.0126], ["C", 0.3329, 0.0017, 0.0129], ["C", 0.1683, 0.1695, 0.0139], ["C", 0.3349, 0.502, 0.0138], ["C", 0.5005, 0.835, 0.0133], ["C", 0.5036, 0.3346, 0.0143], ["C", 0.6657, 0.6666, 0.0146], ["C", 0.8366, 0.0011, 0.0145], ["C", 0.6685, 0.1655, 0.0134], ["C", 0.8329, 0.5, 0.0147], ["C", 0.0005, 0.8327, 0.0132], ["C", 0.9992, 0.3364, 0.0143], ["Si", 0.167, 0.6667, 0.0561], ["Si", 0.3332, 0.0, 0.0562], ["Si", 0.167, 0.167, 0.0569], ["Si", 0.3336, 0.5008, 0.0568], ["Si", 0.4996, 0.8336, 0.0562], ["Si", 0.501, 0.3335, 0.0569], ["Si", 0.6662, 0.6663, 0.0571], ["Si", 0.8337, 0.0001, 0.057], ["Si", 0.6669, 0.1662, 0.0564], ["Si", 0.8331, 0.4996, 0.057], ["Si", 0.0002, 0.8331, 0.0565], ["Si", 0.9993, 0.3341, 0.057], ["C", 0.1667, 0.5, 0.071], ["C", 0.3333, 0.8333, 0.071], ["C", 0.1667, 1.0, 0.071], ["C", 0.3333, 0.3333, 0.071], ["C", 0.5, 0.6667, 0.071], ["C", 0.5, 0.1667, 0.071], ["C", 0.6667, 0.5, 0.071], ["C", 0.8333, 0.8333, 0.071], ["C", 0.6667, 1.0, 0.071], ["C", 0.8333, 0.3333, 0.071], ["C", 0.0, 0.6667, 0.071], ["C", 0.0, 0.1667, 0.071], ["Si", 0.1667, 0.5, 0.1138], ["Si", 0.3333, 0.8333, 0.1138], ["Si", 0.1667, 1.0, 0.1138], ["Si", 0.3333, 0.3333, 0.1138], ["Si", 0.5, 0.6667, 0.1138], ["Si", 0.5, 0.1667, 0.1138], ["Si", 0.6667, 0.5, 0.1138], ["Si", 0.8333, 0.8333, 0.1138], ["Si", 0.6667, 1.0, 0.1138], ["Si", 0.8333, 0.3333, 0.1138], ["Si", 0.0, 0.6667, 0.1138], ["Si", 0.0, 0.1667, 0.1138], ["C", 0.1667, 0.6667, 0.1281], ["C", 0.3333, 0.0, 0.1281], ["C", 0.1667, 0.1667, 0.1281], ["C", 0.3333, 0.5, 0.1281], ["C", 0.5, 0.8333, 0.1281], ["C", 0.5, 0.3333, 0.1281], ["C", 0.6667, 0.6667, 0.1281], ["C", 0.8333, 0.0, 0.1281], ["C", 0.6667, 0.1667, 0.1281], ["C", 0.8333, 0.5, 0.1281], ["C", 0.0, 0.8333, 0.1281], ["C", 0.0, 0.3333, 0.1281], ["Si", 0.1667, 0.6667, 0.1707], ["Si", 0.3333, 0.0, 0.1707], ["Si", 0.1667, 0.1667, 0.1707], ["Si", 0.3333, 0.5, 0.1707], ["Si", 0.5, 0.8333, 0.1707], ["Si", 0.5, 0.3333, 0.1707], ["Si", 0.6667, 0.6667, 0.1707], ["Si", 0.8333, 0.0, 0.1707], ["Si", 0.6667, 0.1667, 0.1707], ["Si", 0.8333, 0.5, 0.1707], ["Si", 0.0, 0.8333, 0.1707], ["Si", 0.0, 0.3333, 0.1707], ["C", 1.0, 0.5, 0.1848], ["C", 0.1667, 0.8333, 0.1848], ["C", 0.0, 0.0, 0.1848], ["C", 0.1667, 0.3333, 0.1848], ["C", 0.3333, 0.6667, 0.1848], ["C", 0.3333, 0.1667, 0.1848], ["C", 0.5, 0.5, 0.1848], ["C", 0.6667, 0.8333, 0.1848], ["C", 0.5, 1.0, 0.1848], ["C", 0.6667, 0.3333, 0.1848], ["C", 0.8333, 0.6667, 0.1848], ["C", 0.8333, 0.1667, 0.1848], ["Si", 1.0, 0.5, 0.2276], ["Si", 0.1667, 0.8333, 0.2276], ["Si", 0.0, 0.0, 0.2276], ["Si", 0.1667, 0.3333, 0.2276], ["Si", 0.3333, 0.6667, 0.2276], ["Si", 0.3333, 0.1667, 0.2276], ["Si", 0.5, 0.5, 0.2276], ["Si", 0.6667, 0.8333, 0.2276], ["Si", 0.5, 1.0, 0.2276], ["Si", 0.6667, 0.3333, 0.2276], ["Si", 0.8333, 0.6667, 0.2276], ["Si", 0.8333, 0.1667, 0.2276], ["C", 0.1667, 0.6667, 0.2419], ["C", 0.3333, 0.0, 0.2419], ["C", 0.1667, 0.1667, 0.2419], ["C", 0.3333, 0.5, 0.2419], ["C", 0.5, 0.8333, 0.2419], ["C", 0.5, 0.3333, 0.2419], ["C", 0.6667, 0.6667, 0.2419], ["C", 0.8333, 0.0, 0.2419], ["C", 0.6667, 0.1667, 0.2419], ["C", 0.8333, 0.5, 0.2419], ["C", 0.0, 0.8333, 0.2419], ["C", 0.0, 0.3333, 0.2419], ["H", 0.1667, 0.6667, 0.266], ["H", 0.3333, 0.0, 0.266], ["H", 0.1667, 0.1667, 0.266], ["H", 0.3333, 0.5, 0.266], ["H", 0.5, 0.8333, 0.266], ["H", 0.5, 0.3333, 0.266], ["H", 0.6667, 0.6667, 0.266], ["H", 0.8333, 0.0, 0.266], ["H", 0.6667, 0.1667, 0.266], ["H", 0.8333, 0.5, 0.266], ["H", 0.0, 0.8333, 0.266], ["H", 0.0, 0.3333, 0.266], ["Ta", 0.4983, 0.8493, 0.6882], ["O", 0.0002, 0.4992, 0.6569], ["O", 0.6337, 0.3222, 0.6578], ["O", 0.1622, 0.829, 0.6552], ["O", 0.8181, 0.6478, 0.964], ["O", 0.0686, 0.6879, 0.8219], ["O", 0.7886, 0.7426, 0.7842], ["Ta", 0.3757, 0.2227, 0.8069], ["O", 0.2485, 0.0986, 0.8342], ["O", 0.2577, 0.2169, 0.7723], ["O", 0.2801, 0.8474, 0.8996], ["O", 0.4546, 0.2127, 0.9057], ["Ta", 0.6536, 0.1876, 0.8015], ["O", 0.6185, 0.4492, 0.7754], ["Dy", 0.2936, 0.4806, 0.8596], ["O", 0.9225, 0.5848, 0.7731], ["Dy", 0.0081, 0.0461, 0.8585], ["O", 0.0886, 0.3742, 0.769], ["O", 0.6773, 0.8348, 0.9641], ["O", 0.8872, 0.6455, 0.7181], ["Dy", 0.2447, 1.0, 0.9262], ["O", 0.5903, 0.8885, 0.9072], ["O", 0.2095, 0.2165, 0.9192], ["Ta", 0.5891, 0.9254, 0.8658], ["O", 0.1517, 0.3405, 0.9641], ["O", 0.102, 0.9606, 0.8889], ["Ta", 0.8191, 0.5124, 0.9354], ["O", 0.1351, 0.4994, 0.8885], ["O", 0.3407, 0.3454, 0.7042], ["Ta", 0.7789, 0.4733, 0.7395], ["O", 0.5002, 0.0101, 0.9614], ["Ta", 0.319, 0.4942, 0.6858], ["O", 0.6332, 0.1206, 0.8766], ["Ta", 0.3998, 0.7544, 0.8091], ["O", 0.8304, 0.1554, 0.6558], ["O", 0.0438, 0.1724, 0.7147], ["Ta", 0.0927, 0.2155, 0.7574], ["O", 0.4563, 0.1467, 0.7126], ["Dy", 0.3247, 0.9634, 0.7431], ["O", 0.9324, 0.0635, 0.7733], ["Ta", 0.6194, 0.5741, 0.8042], ["O", 0.9205, 0.1422, 0.9058], ["O", 0.4857, 0.6619, 0.7043], ["O", 0.2404, 0.5755, 0.8186], ["Dy", 0.9352, 0.3078, 0.8736], ["O", 0.615, 0.9486, 0.7208], ["O", 0.3479, 0.8098, 0.7748], ["O", 0.3489, 0.1923, 0.9627], ["O", 0.3419, 0.6653, 0.9606], ["O", 0.9886, 0.8745, 0.8304], ["Dy", 0.696, 0.6606, 0.6887], ["O", 0.5446, 0.2462, 0.8299], ["O", 0.1335, 0.9058, 0.7734], ["Ta", 0.4768, 0.2847, 0.6864], ["O", 0.8559, 0.1652, 0.9627], ["O", 0.5362, 0.7033, 0.7911], ["O", 0.4185, 0.4146, 0.8201], ["O", 0.7037, 0.5506, 0.8378], ["Dy", 0.1668, 0.6512, 0.9264], ["Dy", 0.1881, 0.8681, 0.8563], ["Dy", 0.6422, 0.3446, 0.8726], ["O", 0.1332, 0.9363, 0.7118], ["O", 0.1706, 0.4988, 0.706], ["O", 0.846, 0.6753, 0.6563], ["O", 0.7983, 0.348, 0.9082], ["O", 0.6788, 0.3312, 0.9624], ["O", 0.5015, 0.9778, 0.6573], ["Dy", 0.0025, 0.4713, 0.8008], ["O", 0.6206, 0.4486, 0.7132], ["Dy", 0.709, 0.8948, 0.7612], ["Dy", 0.6718, 0.1185, 0.9294], ["O", 0.819, 0.3154, 0.8315], ["O", 0.1711, 0.3515, 0.6563], ["Ta", 0.9841, 0.7726, 0.7956], ["O", 0.7735, 0.9825, 0.8534], ["O", 0.4931, 0.492, 0.9631], ["O", 0.6469, 0.8208, 0.6585], ["O", 0.4022, 0.4806, 0.9048], ["Dy", 0.5277, 0.6919, 0.9334], ["Dy", 0.961, 0.3149, 0.6862], ["O", 0.4629, 0.1304, 0.7813], ["O", 0.4176, 0.9047, 0.8379], ["Ta", 0.0366, 0.1737, 0.9401], ["O", 0.4948, 0.493, 0.6575], ["O", 0.3222, 0.8128, 0.7069], ["O", 0.1683, 0.8293, 0.9612], ["O", 0.6445, 0.0099, 0.796], ["O", 0.3341, 0.1735, 0.6562], ["O", 0.0136, 0.0127, 0.9624], ["O", 0.8479, 0.377, 0.7175], ["O", 0.4895, 0.7197, 0.8518], ["Ta", 0.4282, 0.3478, 0.9289], ["Ta", 0.0083, 0.9902, 0.6975], ["O", 0.7715, 0.3067, 0.7722], ["O", 0.0945, 0.2773, 0.849], ["O", 0.9631, 0.6375, 0.9103], ["O", 0.8309, 0.8712, 0.7152], ["O", 0.9826, 0.5061, 0.9616], ["Dy", 0.0866, 0.6832, 0.69], ["O", 0.6421, 0.482, 0.9147], ["O", 0.3421, 0.6609, 0.6567], ["O", 0.9988, 0.9972, 0.6559]]}, "definitions": "The barrier for holes is the channel's valence edge less the insulator's, and that for electrons is the insulator's conduction edge less the channel's. By our own rule, the glass's valence edge passes over one filled level for every 20 anions, which in oxides usually puts it 0.2 to 0.7 eV under the highest, and with nitrogen can put it further. Its conduction edge passes over up to as many empty levels that are spread over fewer than ten atoms.", "run_times": ["r²SCAN and HSE06 on the channel's crystal in our DFT code (8 atoms): 8 s on 16 vCPUs (Intel Xeon).", "melt, quench and vibrations of the glass with PET-MAD, 6 runs (96 atoms): 1,437 to 1,904 s each on 4 vCPUs (AMD EPYC).", "r²SCAN relaxation of the glass in our DFT code, 6 runs (96 atoms): 170 to 428 s each on 16 vCPUs (AMD EPYC, Intel Xeon).", "levels of the glass in our DFT code, once with HSE06 and twice with dielectric-dependent PBE0, 6 runs (96 atoms): 178 to 987 s each on 16 vCPUs (AMD EPYC, Intel Xeon).", "melt and quench of the insulator on the channel with PET-MAD, 10 runs (270 atoms): 681 to 1,952 s each on 16 vCPUs (AMD EPYC, Intel Xeon).", "r²SCAN relaxation of the stack in our DFT code, 10 runs (366 atoms): 243 to 495 s each on 16 vCPUs (AMD EPYC, Intel Xeon)."]}